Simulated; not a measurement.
{"formula": "KMgSbTe3", "space_group": "P2_1/m", "property": "band gap", "method": {"name": "HSE06, without phonons or spin–orbit coupling, but for the values that name the coupling", "program": "dft", "known_error": "In our tests on 150 semiconductors to which it gave 1 to 4 eV, HSE06 missed the measured gap by 0.3 eV on average, and was up to about 1 eV too narrow in ionic ones."}, "notes": ["HSE06's band edges were sought on its k-mesh, at points where the ground state's bands lie at or near their edges, and where its own levels pointed to a narrower gap. So a place that symmetry doesn't fix is usually taken from those bands, and is only rough.", "The change that spin–orbit coupling makes to the gap is from HSE06 made self-consistent with it.", "In our tests on 16 gaps under 4 eV, HSE06 with the coupling was 0.2 eV narrower than measured on average, and it can be 1 eV narrower in an ionic crystal.", "Coordinates of k are in the reciprocal axes of the conventional cell."], "values": {"band_gap_eV": 1.48, "gap_type": "indirect", "valence_top_at": "near k = (0.02, 0.18, 0.44)", "conduction_bottom_at": "zone-boundary point k = (0.5, 0, 0)", "least_direct_gap_eV": 1.78, "least_direct_gap_at": "zone-boundary point k = (0.5, 0, 0)", "band_gap_with_spin_orbit_eV": 1.34, "least_direct_gap_with_spin_orbit_eV": 1.54}, "structure": {"cell": {"a": 9.566, "b": 4.472, "c": 10.385, "beta": 105.91}, "sites": [["K", "2e", 0.203, 0.25, 0.2439], ["Mg", "2e", 0.0892, 0.25, 0.612], ["Sb", "2e", 0.6696, 0.25, 0.123], ["Te", "2e", 0.1125, 0.25, 0.885], ["Te", "2e", 0.5461, 0.25, 0.8404], ["Te", "2e", 0.7867, 0.25, 0.4754]], "relaxed_in": "r²SCAN+rVV10", "starting_structure": "a calculated one from the Alexandria database"}, "ground_state": {"method": "r²SCAN+rVV10", "program": "dft", "energy_above_hull_meV_per_atom": 11, "band_gap_eV": 1.23, "band_gap_with_spin_orbit_eV": 1.1, "magnetic_order": "none"}, "run_times": {"this_property": ["HSE06 single point with band energies (12 atoms, 48 k-points, bands at 5 k-points): 27 s on 32 vCPUs (Intel Xeon).", "HSE06 single point with band energies (12 atoms, 12 k-points, bands at 3 k-points): 11 s on 16 vCPUs (AMD EPYC 9R45).", "HSE06+SOC single point with band energies (12 atoms, 12 k-points, bands at 3 k-points): 72 s on 32 vCPUs (Intel Xeon).", "Together these used 56 vCPU-minutes."]}}